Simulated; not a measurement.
{"formula": "PtIn8O8", "space_group": "Fm-3m", "property": "band gap", "method": {"name": "HSE06, without phonons or spin–orbit coupling, but for the values that name the coupling", "program": "dft", "known_error": "We have no test on such crystals, and in our tests on nine compounds of Pd, Pt or Ir without moments, none an oxide, fluoride or chloride, HSE06 missed the measured gap by 0.3 eV on average, either way."}, "notes": ["The change that spin–orbit coupling makes to the gap is from HSE06 made self-consistent with it.", "Coordinates of k are in the reciprocal axes of the conventional cell."], "structure": {"cell": {"a": 10.257}, "sites": [["Pt", "4a", 0, 0, 0], ["In", "8c", 0.25, 0.25, 0.25], ["In", "24e", 0.2559, 0, 0], ["O", "32f", 0.3662, 0.3662, 0.3662]], "relaxed_in": "r²SCAN", "starting_structure": "a guess, made by putting other elements into another crystal's structure, and relaxing or resizing it with learned potentials"}, "values": {"band_gap_eV": 1.76, "gap_type": "direct", "valence_top_at": "Γ", "conduction_bottom_at": "Γ", "least_direct_gap_eV": 1.76, "band_gap_with_spin_orbit_eV": 1.66, "least_direct_gap_with_spin_orbit_eV": 1.66}, "ground_state": {"method": "r²SCAN", "program": "dft", "energy_above_hull_meV_per_atom": 0, "band_gap_eV": 1.17, "band_gap_with_spin_orbit_eV": 1.07, "magnetic_order": "none"}, "notes_on_the_results": {"notes": ["The valence bands are as high at a point near k = (0.26, 0, 0), to within 0.01 eV."]}, "run_times": {"this_property": ["HSE06 single point with band energies, 2 runs (17 atoms): 21 s (16 k-points, bands at 2 k-points) and 42 s (4×4×4 k-mesh, bands at 1 k-point) on 16 vCPUs (AMD EPYC).", "HSE06+SOC single point with band energies (17 atoms, 16 k-points, bands at 2 k-points): 83 s on 32 vCPUs (AMD EPYC).", "Together these used 61 vCPU-minutes."]}}